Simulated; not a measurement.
{"material": "amorphous SiO₂/largely crystalline HfO₂ with an oxide layer of Sn, at 10.9×10¹⁴ cations/cm²", "family": "thinner and thicker dipole layers between amorphous silica and largely crystalline hafnia", "design": {"dopant": "Sn", "codopant": null, "share": 50, "cations": 12}, "added_cations_1e14_per_cm2": {"Sn": 10.88}, "method": "Learned potentials made this structure. NEP89 quenched the two films, and PET-MAD relaxed them, and then, with every mass set to 25 u, melted the middle of the stack at 5000 K, held it at 3200 K for 4.5 ps, cooled it to 1400 K in 9 ps and then to 100 K, and relaxed it. r²SCAN at 500 eV (PAW, Γ point, dipole correction) then relaxed it for up to 12 steps, towards 0.12 eV/Å. Atoms tagged 0 stayed where the potentials put them, and those tagged 2 moved as one body. The undoped stacks' and crystalline oxides' values were calculated beforehand in the DFT code, with the same PAW files. A threshold shift is the vacuum step of a blank, which is the same stack with a layer of HfO₂, less this stack's. The blank's layer has as many cations as this one. What HSE06 adds to the blank is taken from a blank with eight. No cell was tested for whether bonds still join the silica to the hafnia.", "check_against_measurements": "At this dose the method failed its check. With La, Al and Y, mean shifts from the blank were 0.37 V off, where predicting no shift gives 0.29, though the three came out in the measured order. From the stack with no layer, which wasn't the check's zero, they were 0.20 V off. The measured values were interpolated or scaled from other doses, and the other elements and quantities are unchecked at this one. No measured shift was compared for Sn.", "limits": "There is no silicon channel, gate metal or fixed charge, and the layer was put at the interface by hand. The potentials have no explicit long-range electrostatics. PET-MAD's energies favour large dipoles more than r²SCAN's do, so it probably exaggerates differences between layers. The slab's free faces can set its gap. The melt's height is fixed by an assumed volume for each oxide, which the added thickness mostly repeats.", "note": "This is one small glass. Its step scatters from glass to glass by 0.6 to 1.2 V, depending on the layer, so only the mean of many is a prediction. A state's shares are as the DFT code divides it among the atoms, and another division would give other shares.", "zero_of_the_shifts": "The blank only adds HfO₂ to HfO₂, which should shift nothing, yet its vacuum step lies 0.41 ± 0.05 V from that of the stack with no layer, for an unknown cause. So the zero of these shifts is unsure by about that much, and those from the blank were mostly more negative than the measured ones.", "threshold_shift_of_all_cells_V": {"mean": 0.073, "standard_error": 0.07, "cells": 122, "mean_from_the_stack_with_no_layer": 0.473}, "r2SCAN": {"vacuum_step_hafnia_less_silica_eV": -0.452, "slab_gap_eV": 1.709, "highest_filled_state_shares": {"O": 0.95, "Si": 0.0, "Hf": 0.05, "Sn": 0.0}, "lowest_empty_state_shares": {"O": 0.6, "Si": 0.04, "Hf": 0.02, "Sn": 0.34}, "threshold_shift_V": -0.784, "largest_force_left_eV_per_angstrom": 0.108, "dopants": {"Sn": {"effective_coordination_number": 4.73, "oxygen_bond_angstrom": 2.013, "share_of_its_oxygens_on_Si": 0.3, "share_of_its_oxygens_on_Hf": 0.57}}, "Si_O_Si_bridges": 41, "oxygens_on_one_Si": 14, "O_O_bonds": 0}, "structure_from_the_learned_potentials": {"cell_angstrom": [10.5, 10.5, 31.0], "elements": "O Si O O Si Si O O O O O Si O Si O Si O O Si O O O O Si Si O Si O Si O Si O O O Si Si O O Si O O O Si O Si O Si Si Si O O O Si Si O O O Si O O O O O O O Si O O O O O O O O O Hf Hf O O O O O O O O Hf O O O O O O O Hf O O O O O O Hf Hf O O O O Hf O Hf Hf O O O Hf Hf O O O O Hf O O O Hf O Hf O O O Hf Hf Hf O Hf O Hf O Hf Hf Hf Hf O O Hf O Sn O O O O Sn O O Sn O Sn O O Sn O Sn O O O Sn O Sn O O O Sn Sn Sn O O Sn O O O O", "tags": "100000110010011000101101101111001010101110010001001100001110001000001010212211122222122112221212211112211111122111121221112122222222221111221111111111111111111111111111111111111111", "positions_angstrom": [[8.448, 9.442, 9.768], [5.124, 1.172, 6.354], [5.323, 3.706, 8.692], [8.865, 1.651, 6.057], [7.66, 2.62, 6.576], [10.136, 1.412, 7.027], [4.842, 1.585, 12.677], [3.836, 0.604, 10.415], [8.237, 4.099, 6.323], [4.528, 6.225, 8.698], [9.45, 3.711, 13.035], [8.641, 9.618, 8.184], [7.549, 8.554, 5.332], [9.946, 3.481, 14.58], [2.196, 3.682, 12.308], [0.167, 6.698, 8.718], [8.772, 8.165, 7.482], [3.753, 8.69, 9.159], [2.99, 10.064, 9.521], [9.89, 0.076, 7.905], [1.952, 6.119, 11.358], [9.681, 8.235, 13.511], [0.75, 8.021, 7.922], [8.322, 2.925, 12.12], [8.275, 1.223, 14.415], [2.434, 0.303, 8.218], [5.955, 8.29, 11.504], [6.89, 3.644, 12.328], [1.96, 4.544, 10.944], [3.237, 4.25, 10.008], [5.025, 7.752, 8.742], [9.002, 6.321, 5.513], [6.167, 1.69, 10.379], [10.246, 2.674, 8.055], [0.942, 0.337, 11.334], [6.013, 2.256, 8.889], [10.128, 10.02, 11.892], [3.163, 4.462, 7.294], [10.263, 2.775, 9.738], [7.597, 2.963, 20.542], [5.763, 9.868, 11.664], [3.552, 1.296, 5.974], [1.809, 5.321, 6.992], [8.39, 10.254, 15.111], [9.44, 5.14, 6.542], [1.423, 5.681, 8.545], [2.34, 0.419, 6.608], [2.457, 3.966, 13.872], [8.935, 7.883, 5.873], [7.305, 10.165, 7.459], [1.754, 9.688, 10.509], [3.669, 3.145, 14.559], [4.047, 4.688, 8.686], [1.264, 8.144, 6.372], [5.156, 1.198, 7.992], [0.493, 4.634, 6.272], [6.118, 7.887, 9.936], [5.157, 0.826, 11.319], [0.595, 1.503, 10.303], [9.471, 5.82, 8.019], [0.996, 1.225, 6.202], [10.416, 8.448, 5.469], [8.852, 2.832, 10.576], [2.024, 6.709, 6.126], [6.22, 2.295, 5.864], [6.49, 9.203, 6.411], [7.465, 2.416, 8.18], [5.609, 8.139, 7.266], [10.174, 7.08, 10.215], [2.268, 9.375, 6.085], [0.578, 4.065, 10.264], [5.518, 10.246, 5.676], [4.44, 5.061, 25.618], [3.265, 5.458, 13.927], [6.924, 10.31, 23.85], [8.399, 3.311, 25.237], [9.528, 6.919, 21.462], [5.623, 8.626, 21.992], [8.915, 4.086, 15.674], [1.674, 3.307, 23.851], [4.442, 8.559, 25.615], [6.922, 3.312, 23.855], [9.647, 3.319, 23.65], [4.442, 1.56, 25.615], [7.571, 4.966, 18.039], [5.81, 5.061, 24.145], [4.4, 10.312, 23.658], [2.899, 6.763, 20.022], [0.175, 3.473, 19.92], [1.675, 6.807, 23.854], [2.0, 1.555, 25.665], [9.694, 1.562, 25.604], [6.944, 9.271, 17.821], [0.561, 5.058, 24.137], [0.488, 6.673, 19.936], [7.254, 8.562, 25.666], [1.999, 5.055, 25.667], [0.208, 1.734, 21.81], [10.497, 5.916, 17.202], [8.242, 7.027, 19.484], [2.024, 10.327, 17.366], [0.564, 8.556, 24.134], [4.396, 6.813, 23.659], [2.762, 6.399, 16.238], [5.643, 10.193, 20.052], [5.271, 1.566, 22.055], [4.51, 3.423, 21.507], [3.177, 5.056, 21.893], [7.002, 8.653, 20.257], [0.565, 1.557, 24.134], [7.255, 1.56, 25.665], [7.931, 6.95, 15.786], [4.849, 2.008, 19.6], [1.744, 8.46, 20.471], [9.435, 3.392, 21.51], [2.0, 8.558, 25.665], [4.986, 4.455, 19.748], [6.924, 6.81, 23.855], [1.677, 10.308, 23.848], [1.703, 4.963, 20.533], [1.799, 8.546, 18.337], [2.425, 10.495, 20.462], [9.693, 5.063, 25.611], [7.21, 3.614, 16.597], [9.695, 8.559, 25.606], [8.4, 6.809, 25.238], [4.395, 3.316, 23.66], [9.647, 6.811, 23.649], [7.253, 5.06, 25.668], [3.145, 3.306, 25.244], [8.401, 10.309, 25.235], [5.812, 1.56, 24.143], [9.65, 10.311, 23.649], [3.147, 10.306, 25.241], [0.453, 8.377, 21.946], [6.877, 5.253, 19.996], [3.214, 8.491, 21.794], [4.354, 6.758, 21.525], [3.146, 6.806, 25.244], [5.813, 8.561, 24.143], [4.314, 10.255, 21.548], [8.236, 8.351, 21.693], [0.3, 5.02, 22.029], [8.833, 10.367, 17.788], [0.981, 10.192, 15.728], [9.191, 8.401, 11.263], [9.548, 8.643, 17.52], [5.738, 5.067, 22.008], [8.188, 1.391, 12.793], [2.381, 1.745, 18.13], [4.447, 5.441, 15.94], [8.377, 5.204, 21.363], [5.965, 8.796, 14.712], [1.704, 6.549, 17.872], [7.432, 7.969, 12.245], [7.869, 8.347, 14.446], [0.198, 0.474, 18.558], [8.192, 10.491, 19.689], [6.737, 1.422, 19.582], [2.218, 8.487, 13.632], [2.985, 7.021, 12.725], [5.357, 6.816, 17.028], [6.041, 4.613, 14.965], [1.03, 3.897, 14.668], [5.455, 8.729, 16.636], [4.801, 7.394, 12.161], [1.184, 1.623, 19.994], [3.875, 9.855, 16.894], [2.692, 3.0, 20.545], [6.973, 2.091, 14.969], [5.57, 3.055, 13.727], [3.718, 3.234, 18.513], [0.687, 9.678, 13.879], [5.798, 6.979, 20.083], [4.952, 3.769, 17.037], [8.796, 6.77, 17.549], [7.512, 1.873, 17.698], [2.311, 4.695, 18.521], [9.72, 1.862, 14.856], [1.51, 0.702, 12.81]]}, "structure_after_r2SCAN": {"cell_angstrom": [10.5, 10.5, 31.0], "elements": "O Si O O Si Si O O O O O Si O Si O Si O O Si O O O O Si Si O Si O Si O Si O O O Si Si O O Si O O O Si O Si O Si Si Si O O O Si Si O O O Si O O O O O O O Si O O O O O O O O O Hf Hf O O O O O O O O Hf O O O O O O O Hf O O O O O O Hf Hf O O O O Hf O Hf Hf O O O Hf Hf O O O O Hf O O O Hf O Hf O O O Hf Hf Hf O Hf O Hf O Hf Hf Hf Hf O O Hf O Sn O O O O Sn O O Sn O Sn O O Sn O Sn O O O Sn O Sn O O O Sn Sn Sn O O Sn O O O O", "tags": "100000110010011000101101101111001010101110010001001100001110001000001010212211122222122112221212211112211111122111121221112122222222221111221111111111111111111111111111111111111111", "positions_angstrom": [[8.462, 9.433, 9.765], [5.124, 1.172, 6.354], [5.323, 3.706, 8.692], [8.865, 1.651, 6.057], [7.66, 2.62, 6.576], [10.136, 1.412, 7.027], [4.92, 1.485, 12.673], [3.823, 0.57, 10.429], [8.237, 4.099, 6.323], [4.528, 6.225, 8.698], [9.5, 3.665, 12.929], [8.641, 9.618, 8.184], [7.549, 8.554, 5.332], [10.027, 3.402, 14.46], [2.229, 3.592, 12.24], [0.167, 6.698, 8.718], [8.772, 8.165, 7.482], [3.753, 8.69, 9.159], [2.975, 10.049, 9.519], [9.89, 0.076, 7.905], [1.948, 6.083, 11.373], [9.782, 8.152, 13.358], [0.75, 8.021, 7.922], [8.338, 2.921, 12.026], [8.324, 1.158, 14.248], [2.434, 0.303, 8.218], [5.992, 8.226, 11.47], [6.907, 3.637, 12.232], [1.964, 4.519, 10.932], [3.239, 4.238, 9.994], [5.025, 7.752, 8.742], [9.002, 6.321, 5.513], [6.167, 1.646, 10.357], [10.246, 2.674, 8.055], [0.957, 0.35, 11.307], [6.013, 2.256, 8.889], [10.115, 10.079, 11.863], [3.163, 4.462, 7.294], [10.284, 2.785, 9.719], [7.731, 2.869, 20.319], [5.781, 9.8, 11.607], [3.552, 1.296, 5.974], [1.809, 5.321, 6.992], [8.474, 10.168, 14.87], [9.44, 5.14, 6.542], [1.423, 5.681, 8.545], [2.34, 0.419, 6.608], [2.536, 3.864, 13.796], [8.935, 7.883, 5.873], [7.305, 10.165, 7.459], [1.713, 9.669, 10.467], [3.735, 3.027, 14.466], [4.047, 4.688, 8.686], [1.264, 8.144, 6.372], [5.156, 1.198, 7.992], [0.493, 4.634, 6.272], [6.149, 7.851, 9.899], [5.176, 0.757, 11.291], [0.638, 1.535, 10.294], [9.471, 5.82, 8.019], [0.996, 1.225, 6.202], [10.416, 8.448, 5.469], [8.85, 2.843, 10.486], [2.024, 6.709, 6.126], [6.22, 2.295, 5.864], [6.49, 9.203, 6.411], [7.465, 2.416, 8.18], [5.609, 8.139, 7.266], [10.19, 7.07, 10.211], [2.268, 9.375, 6.085], [0.574, 4.084, 10.249], [5.518, 10.246, 5.676], [4.589, 4.993, 25.352], [3.358, 5.348, 13.835], [7.073, 10.242, 23.585], [8.548, 3.243, 24.972], [9.664, 6.853, 21.212], [5.761, 8.57, 21.724], [9.014, 4.004, 15.555], [1.823, 3.239, 23.586], [4.591, 8.491, 25.349], [7.07, 3.244, 23.589], [9.796, 3.251, 23.384], [4.591, 1.492, 25.349], [7.703, 4.896, 17.847], [5.958, 4.993, 23.879], [4.548, 10.244, 23.392], [3.031, 6.704, 19.756], [0.299, 3.405, 19.664], [1.823, 6.739, 23.588], [2.149, 1.487, 25.399], [9.843, 1.494, 25.338], [7.069, 9.278, 17.568], [0.71, 4.99, 23.871], [0.618, 6.596, 19.635], [7.403, 8.494, 25.4], [2.148, 4.987, 25.401], [0.362, 1.683, 21.568], [10.652, 5.896, 16.874], [8.374, 6.965, 19.245], [2.134, 10.296, 17.184], [0.713, 8.488, 23.869], [4.545, 6.745, 23.394], [2.968, 6.465, 16.089], [5.764, 10.114, 19.785], [5.431, 1.488, 21.774], [4.646, 3.351, 21.262], [3.31, 4.991, 21.633], [7.145, 8.583, 20.039], [0.713, 1.489, 23.868], [7.404, 1.492, 25.399], [8.098, 6.77, 15.537], [5.004, 1.953, 19.326], [1.883, 8.411, 20.22], [9.561, 3.331, 21.273], [2.149, 8.49, 25.4], [5.087, 4.41, 19.5], [7.072, 6.742, 23.59], [1.826, 10.24, 23.583], [1.833, 4.89, 20.285], [1.918, 8.503, 18.097], [2.57, 10.438, 20.182], [9.842, 4.995, 25.345], [7.318, 3.527, 16.456], [9.843, 8.491, 25.34], [8.549, 6.741, 24.973], [4.543, 3.248, 23.394], [9.796, 6.743, 23.384], [7.401, 4.992, 25.402], [3.294, 3.238, 24.978], [8.55, 10.241, 24.97], [5.96, 1.492, 23.878], [9.799, 10.243, 23.384], [3.296, 10.238, 24.975], [0.591, 8.292, 21.67], [6.99, 5.193, 19.791], [3.349, 8.428, 21.536], [4.473, 6.691, 21.267], [3.295, 6.738, 24.978], [5.961, 8.493, 23.877], [4.453, 10.178, 21.302], [8.375, 8.274, 21.469], [0.436, 4.959, 21.756], [8.974, 10.32, 17.575], [0.973, 10.145, 15.628], [9.249, 8.412, 11.245], [9.621, 8.57, 17.266], [5.877, 4.988, 21.738], [8.196, 1.379, 12.643], [2.489, 1.71, 17.903], [4.616, 5.444, 15.835], [8.51, 5.133, 21.12], [6.055, 8.694, 14.552], [1.809, 6.499, 17.678], [7.483, 7.924, 12.174], [7.954, 8.245, 14.315], [0.319, 0.403, 18.37], [8.336, 10.402, 19.478], [6.867, 1.326, 19.379], [2.289, 8.444, 13.597], [3.036, 6.956, 12.714], [5.563, 6.819, 16.87], [6.144, 4.594, 14.792], [1.108, 3.797, 14.583], [5.542, 8.739, 16.47], [4.85, 7.306, 12.119], [1.308, 1.569, 19.767], [3.976, 9.865, 16.66], [2.824, 2.932, 20.3], [7.03, 2.007, 14.844], [5.629, 3.003, 13.646], [3.837, 3.174, 18.294], [0.738, 9.624, 13.787], [5.935, 6.913, 19.847], [5.088, 3.725, 16.841], [8.936, 6.677, 17.323], [7.667, 1.798, 17.508], [2.431, 4.631, 18.248], [9.771, 1.782, 14.695], [1.59, 0.646, 12.763]]}, "run_times": ["melt and quench of 2 cells with the learned potential PET-MAD, 64 runs (180 atoms): 2,368 to 6,278 s each on 4 vCPUs (AMD EPYC, Intel Xeon).", "r²SCAN relaxation, 126 runs (180 atoms): 95 to 953 s each on 16 vCPUs (AMD EPYC, Intel Xeon).", "HSE06 single point, 4 runs (180 atoms): 495 to 912 s each on 16 vCPUs (AMD EPYC, Intel Xeon)."]}